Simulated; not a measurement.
{"formula": "LaY5Au6", "space_group": "Cmmm", "property": "optical response and colour of a metal", "method": {"name": "r²SCAN", "program": "dft", "known_error": "In our tests on 21 metals, its reflectance near 633 nm missed the measured one by 4 percentage points in the median, but by 19 to 28 in copper, TiN and AuAl₂, and in an earlier test by 38 in VN."}, "notes": ["The spectrum is that of independent particles, without local fields or spin–orbit coupling. The free electrons' damping isn't calculated, but taken as 0.1 eV. The transitions between bands are smeared by 0.1 eV, and their lifetimes, which would smooth peaks and dips, are left out.", "A reflectance is a flat surface's at normal incidence, and the colour is that of its mirror reflection in daylight. They and ε are means over polarisations. The film is free-standing and has that mean ε, and the sunlight is AM1.5G. The sphere is far smaller than the wavelength, and a value for a range is a mean over photon energy. The dip is the lowest clear local minimum from 390 to 750 nm, and its place is only rough.", "r²SCAN puts the filled d bands of Au too high, so any transitions from them begin too low, in a true metal by some tenths of an eV. r²SCAN misplaces the f levels of La, so the transitions from or to them are unreliable.", "The lowest plasmon is taken as the first energy at which ε₁ rises through zero with an ε₂ under 2, or under 5 if that zero is sharp. The strongest peak of energy loss can lie far higher. Over 8 eV ε₁ often grazes zero, so the plasmon can be many eV wide, and another zero could have counted. Its energy hasn't been tested against measurement."], "structure": {"cell": {"a": 5.103, "b": 15.405, "c": 7.234}, "sites": [["La", "2a", 0, 0, 0], ["Y", "2d", 0, 0, 0.5], ["Y", "4i", 0, 0.3322, 0], ["Y", "4j", 0, 0.3343, 0.5], ["Au", "4l", 0, 0.5, 0.2674], ["Au", "8n", 0, 0.173, 0.2551]], "relaxed_in": "r²SCAN", "starting_structure": "a calculated one from the Alexandria database"}, "values": {"unscreened_plasma_energy_of_free_electrons_eV": 4.5, "polarisation_of_plasmon_and_onset": "none, as they are those of the mean ε", "lowest_plasmon_eV": 11.99, "interband_onset_eV": null, "reflectance_percent": {"450 nm": 44, "550 nm": 43, "633 nm": 50, "650 nm": 52}, "permittivity_at_633_nm": {"ε1": -3.4, "ε2": 8.4}, "dip_in_reflectance": {"wavelength_nm": 510, "reflectance_percent": 40}, "interband_ε2": {"0.5 eV": 65, "0.75 eV": 47, "1 eV": 32, "1.25 eV": 15, "1.5 eV": 8.0, "2 eV": 8.1, "3 eV": 5.5, "5 eV": 7.1}, "plasmonic_quality_−ε1/ε2_at_633_nm": 0.41, "colour_CIELAB": {"L*": 72, "a*": 5, "b*": 2, "C*": 6}, "sunlight_absorbed_by_an_opaque_piece_percent": 38, "daylight_through_a_10_nm_film_percent": 45, "width_of_hyperbolic_range_eV": 0.0, "absorption_of_a_small_sphere_in_water_um2_per_um3": {"400 to 700 nm": 30, "700 to 1350 nm": 7.0}, "mean_interband_ε2_from_800_to_2500_nm": 31}, "ground_state": {"method": "r²SCAN", "program": "dft", "energy_above_hull_meV_per_atom": 55, "magnetic_order": "none"}, "notes_on_the_results": {"notes": ["The free electrons' plasma energy is 4.50 eV (4.5 along a, 4.6 along b and 4.4 along c). The mean ε₁ first rises through zero at 3.00 eV, but with an ε₂ of 5.5 that is too damped to count as a plasmon. The lowest zero that is sharp, or has little loss, is the plasmon at 11.99 eV.", "Up to 8 eV, the mean ε₂ of the transitions between bands has a local peak of 9.3 at 4.2 eV. It is already over 1 at 0.3 eV, the lowest energy that is looked at, so no onset is given. A clear window, in which it stays under 1 just above the plasmon, is looked for only where the plasmon lies under 5 eV.", "Between 0.5 and 5 eV, a small sphere of it in water absorbs with its most prominent peak at 2.91 eV, where its cross-section for each volume is 44 μm² per μm³ and ε is −0.96 + 5.7i for the polarisation that absorbs most. By 5 eV that cross-section has risen further, to 58. The sphere's plasmon needs ε₁ near −3.5 and a small ε₂.", "From 2.42 eV to 2.52 eV, ε₁ is negative for one polarisation and positive for another. But to count as hyperbolic it has to be larger in size than ε₂ in both, and no such range is 0.05 eV wide. Within that stretch it comes nearest at 2.48 eV, where ε is −0.20 + 9.1i along a, 0.12 + 9.0i along b and −0.35 + 8.6i along c."]}, "run_times": {"this_property": ["r²SCAN single point with independent-particle optics (12 atoms, 192 k-points, 96-point k-mesh for the optics, 209 bands, k·p interpolation between the k-points): 2.0 min on 4 vCPUs (AMD EPYC)."]}}